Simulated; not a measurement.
{"material": "amorphous SiO₂/largely crystalline HfO₂ with an oxide layer of 75% Mg and 25% B", "family": "dipole layers between amorphous silica and largely crystalline hafnia", "design": {"dopant": "Mg", "codopant": "B", "share": 25}, "added_cations_1e14_per_cm2": {"B": 1.81, "Mg": 5.44}, "method": "Learned potentials made this structure. NEP89 quenched the two films, and PET-MAD relaxed them, and then, with every mass set to 25 u, melted the middle of the stack at 5000 K, held it at 3200 K for 4.5 ps, cooled it to 1400 K in 9 ps and then to 100 K, and relaxed it. r²SCAN at 500 eV (PAW, Γ point, dipole correction) then relaxed it for up to 12 steps, towards 0.12 eV/Å. Atoms tagged 0 stayed where the potentials put them, and those tagged 2 moved as one body. The undoped stacks' and crystalline oxides' values were calculated beforehand in the DFT code, with the same PAW files. A threshold shift is the vacuum step of a blank, which is the same stack with a layer of HfO₂, less this stack's.", "check_against_measurements": "This method missed its check: for six elements, differences between mean shifts were 0.32 V off, where 0.25 was allowed and predicting no change gives 0.44. That supports a large change's direction, and not its size. The other quantities are unchecked.", "limits": "There is no silicon channel, gate metal or fixed charge, and the layer was put at the interface by hand. The potentials have no explicit long-range electrostatics. PET-MAD's energies favour large dipoles more than r²SCAN's do, so it probably exaggerates differences between layers. The slab's free faces can set its gap. The melt's height is fixed by an assumed volume for each oxide, which the added thickness mostly repeats.", "note": "This is one small glass. Its step scatters from glass to glass by 0.6 to 1.2 V, depending on the layer, so only the mean of many is a prediction. A state's shares are as the DFT code divides it among the atoms, and another division would give other shares.", "zero_of_the_shifts": "The blank only adds HfO₂ to HfO₂, which should shift nothing, yet its vacuum step lies 0.26 ± 0.05 V from that of the stack with no layer, for an unknown cause. So the zero of these shifts is unsure by about that much, and those from the blank were mostly more negative than the measured ones. This layer's mean shift is negative from the blank and positive from the stack with no layer, so the calculation doesn't show which way it moves a threshold.", "threshold_shift_of_all_cells_V": {"mean": -0.248, "standard_error": 0.075, "cells": 127, "mean_from_the_stack_with_no_layer": 0.017}, "r2SCAN": {"vacuum_step_hafnia_less_silica_eV": -1.533, "slab_gap_eV": 4.286, "highest_filled_state_shares": {"O": 0.95, "Si": 0.0, "Hf": 0.05, "B": 0.0, "Mg": 0.0}, "lowest_empty_state_shares": {"O": 0.42, "Si": 0.0, "Hf": 0.57, "B": 0.0, "Mg": 0.0}, "threshold_shift_V": -0.037, "largest_force_left_eV_per_angstrom": 0.349, "dopants": {"B": {"effective_coordination_number": 2.97, "oxygen_bond_angstrom": 1.385, "share_of_its_oxygens_on_Si": 0.33, "share_of_its_oxygens_on_Hf": 0.67}, "Mg": {"effective_coordination_number": 4.17, "oxygen_bond_angstrom": 2.021, "share_of_its_oxygens_on_Si": 0.29, "share_of_its_oxygens_on_Hf": 0.76}}, "Si_O_Si_bridges": 44, "oxygens_on_one_Si": 8, "O_O_bonds": 0}, "structure_from_the_learned_potentials": {"cell_angstrom": [10.5, 10.5, 28.0], "elements": "O Si Si O O Si Si O O Si O O O O O O Si Si O O O O O Si O O O O O Si O O Si Si Si O O O O O Si O Si O O Si O Si O O O O O O Si Si Si O Si O Si O O O O O Si Si Si O O O O O O O Hf O O Hf Hf O Hf O Hf O O Hf O O O Hf O O Hf O Hf O O Hf O O O O Hf O O O Hf Hf O O O Hf O Hf O Hf O O O Hf O Hf O Hf O O O Hf O O Hf O O Hf O Hf O O O Hf O O B Mg B O O O Mg O O O Mg Mg O O Mg Mg O", "tags": "01110110100100100000110011110000010110001101001101000110001101001101100012212112121121211212222111121122221221122221211121122112121112212211212211111111111111111", "positions_angstrom": [[3.617, 1.126, 7.287], [8.862, 1.239, 11.885], [8.241, 3.878, 13.069], [7.136, 0.522, 9.391], [2.63, 7.328, 5.46], [5.868, 5.197, 11.844], [3.138, 1.015, 11.183], [6.095, 4.151, 5.697], [4.878, 8.16, 11.103], [1.507, 3.139, 6.083], [9.418, 0.23, 5.914], [10.428, 8.512, 10.445], [2.141, 4.634, 5.844], [0.182, 6.115, 5.906], [6.031, 2.749, 10.05], [10.441, 2.784, 5.751], [6.279, 2.517, 5.888], [1.749, 6.162, 6.236], [7.219, 9.412, 6.766], [8.988, 1.961, 7.837], [2.035, 10.283, 11.327], [7.397, 3.619, 14.423], [2.459, 2.173, 5.186], [8.832, 9.543, 6.867], [7.238, 4.349, 11.886], [2.302, 8.136, 10.017], [8.449, 6.946, 11.075], [6.035, 6.518, 12.899], [9.32, 8.074, 6.471], [2.61, 7.685, 8.556], [4.846, 8.746, 6.227], [6.202, 2.205, 7.487], [6.778, 5.261, 6.688], [5.338, 8.006, 12.626], [9.443, 6.507, 6.842], [9.433, 1.243, 10.364], [7.223, 1.147, 11.863], [1.699, 2.822, 7.678], [9.465, 6.393, 8.474], [7.808, 2.2, 5.436], [9.478, 6.445, 12.324], [5.732, 5.877, 10.383], [3.26, 8.761, 6.004], [9.527, 7.582, 13.504], [5.09, 1.649, 5.171], [9.194, 1.832, 6.212], [2.737, 1.703, 9.768], [1.407, 8.821, 11.129], [9.324, 9.931, 8.366], [0.132, 6.095, 11.144], [3.969, 6.852, 8.87], [2.619, 8.9, 7.481], [6.53, 4.688, 8.188], [6.479, 8.996, 13.102], [6.221, 1.204, 10.575], [3.077, 2.262, 8.314], [6.088, 8.315, 7.133], [6.265, 6.781, 6.643], [9.76, 7.009, 10.037], [1.249, 9.625, 15.114], [3.602, 1.123, 5.656], [4.755, 0.595, 10.939], [8.343, 5.433, 6.343], [1.749, 6.509, 7.844], [4.73, 4.44, 12.642], [9.639, 0.159, 12.774], [5.746, 3.326, 8.565], [8.701, 0.817, 8.989], [5.213, 7.296, 9.769], [5.972, 8.356, 8.766], [3.092, 10.142, 5.154], [4.138, 3.494, 8.414], [4.882, 6.402, 15.708], [0.255, 7.95, 20.823], [0.304, 9.701, 22.778], [7.175, 9.969, 19.267], [1.67, 9.699, 21.303], [9.321, 4.049, 16.926], [4.29, 2.666, 18.334], [6.918, 2.692, 21.322], [9.613, 8.009, 18.568], [5.507, 0.947, 20.833], [6.458, 6.691, 17.226], [4.457, 0.129, 17.469], [9.51, 4.443, 22.413], [1.701, 8.024, 12.548], [8.362, 9.697, 22.843], [8.463, 4.376, 18.634], [7.05, 5.906, 19.153], [8.03, 4.442, 21.035], [2.91, 7.933, 16.942], [6.918, 6.193, 21.321], [3.105, 9.697, 22.837], [8.364, 6.197, 22.843], [1.669, 2.698, 21.3], [1.714, 1.094, 17.193], [3.046, 5.716, 16.242], [9.653, 2.61, 18.87], [3.937, 8.139, 13.558], [6.922, 9.694, 21.317], [2.414, 9.573, 19.1], [1.785, 6.481, 19.145], [5.548, 2.693, 22.794], [5.503, 4.442, 20.835], [1.668, 6.199, 21.303], [2.784, 7.95, 21.019], [1.751, 2.635, 19.177], [8.033, 7.944, 21.03], [9.508, 7.945, 22.413], [5.361, 4.148, 18.736], [5.33, 8.163, 18.121], [5.504, 7.938, 20.834], [8.363, 2.692, 22.847], [9.511, 0.946, 22.412], [5.549, 6.191, 22.794], [0.584, 2.845, 17.457], [0.253, 4.448, 20.822], [3.081, 1.121, 18.641], [10.019, 5.885, 18.741], [0.243, 7.85, 17.028], [0.306, 2.698, 22.779], [7.725, 8.33, 14.53], [4.217, 5.754, 18.133], [4.252, 4.446, 22.415], [5.548, 9.695, 22.784], [3.506, 7.808, 18.822], [7.064, 2.916, 19.241], [2.787, 0.947, 21.017], [6.654, 4.532, 17.16], [4.252, 7.946, 22.415], [7.936, 8.01, 17.614], [1.352, 4.908, 17.411], [8.65, 0.862, 18.911], [2.783, 4.451, 21.019], [0.304, 6.197, 22.78], [10.32, 0.328, 14.645], [0.258, 0.952, 20.821], [4.253, 0.945, 22.414], [9.98, 9.979, 18.528], [7.613, 1.062, 17.175], [8.035, 0.945, 21.027], [6.264, 9.986, 17.461], [3.106, 2.698, 22.83], [3.106, 6.2, 22.834], [0.872, 5.748, 18.412], [4.293, 8.374, 15.599], [2.584, 7.656, 13.515], [8.995, 9.584, 15.322], [2.168, 6.888, 14.57], [6.148, 8.974, 15.726], [6.15, 5.209, 14.696], [2.949, 1.9, 12.474], [3.148, 4.125, 15.223], [9.179, 2.642, 12.643], [8.179, 2.73, 16.022], [1.436, 9.531, 17.141], [10.075, 1.911, 15.8], [9.254, 5.126, 13.214], [3.379, 3.412, 13.449], [0.372, 7.831, 15.049], [7.459, 6.572, 15.4]]}, "structure_after_r2SCAN": {"cell_angstrom": [10.5, 10.5, 28.0], "elements": "O Si Si O O Si Si O O Si O O O O O O Si Si O O O O O Si O O O O O Si O O Si Si Si O O O O O Si O Si O O Si O Si O O O O O O Si Si Si O Si O Si O O O O O Si Si Si O O O O O O O Hf O O Hf Hf O Hf O Hf O O Hf O O O Hf O O Hf O Hf O O Hf O O O O Hf O O O Hf Hf O O O Hf O Hf O Hf O O O Hf O Hf O Hf O O O Hf O O Hf O O Hf O Hf O O O Hf O O B Mg B O O O Mg O O O Mg Mg O O Mg Mg O", "tags": "01110110100100100000110011110000010110001101001101000110001101001101100012212112121121211212222111121122221221122221211121122112121112212211212211111111111111111", "positions_angstrom": [[3.617, 1.126, 7.287], [8.829, 1.311, 11.836], [8.127, 3.963, 13.006], [7.124, 0.482, 9.391], [2.63, 7.328, 5.46], [5.7, 5.148, 11.714], [3.124, 1.036, 11.197], [6.095, 4.151, 5.697], [4.814, 8.12, 11.09], [1.507, 3.139, 6.083], [9.418, 0.23, 5.914], [10.401, 8.56, 10.362], [2.141, 4.634, 5.844], [0.182, 6.115, 5.906], [6.044, 2.718, 10.028], [10.441, 2.784, 5.751], [6.279, 2.517, 5.888], [1.749, 6.162, 6.236], [7.219, 9.412, 6.766], [8.988, 1.961, 7.837], [1.983, 10.34, 11.23], [7.325, 3.756, 14.391], [2.459, 2.173, 5.186], [8.832, 9.543, 6.867], [7.076, 4.313, 11.854], [2.276, 8.123, 10.011], [8.407, 7.041, 11.033], [5.751, 6.352, 12.915], [9.32, 8.074, 6.471], [2.61, 7.685, 8.556], [4.846, 8.746, 6.227], [6.202, 2.205, 7.487], [6.778, 5.261, 6.688], [5.284, 7.917, 12.601], [9.443, 6.507, 6.842], [9.384, 1.358, 10.32], [7.202, 1.133, 11.858], [1.699, 2.822, 7.678], [9.465, 6.393, 8.474], [7.808, 2.2, 5.436], [9.414, 6.556, 12.292], [5.849, 5.941, 10.318], [3.26, 8.761, 6.004], [9.515, 7.706, 13.45], [5.09, 1.649, 5.171], [9.194, 1.832, 6.212], [2.763, 1.758, 9.791], [1.366, 8.877, 11.06], [9.324, 9.931, 8.366], [0.082, 6.166, 11.147], [3.969, 6.852, 8.87], [2.619, 8.9, 7.481], [6.53, 4.688, 8.188], [6.519, 8.836, 12.977], [6.202, 1.179, 10.562], [3.077, 2.262, 8.314], [6.088, 8.315, 7.133], [6.265, 6.781, 6.643], [9.729, 7.053, 10.011], [1.359, 9.86, 14.96], [3.602, 1.123, 5.656], [4.736, 0.592, 10.956], [8.343, 5.433, 6.343], [1.749, 6.509, 7.844], [4.407, 4.355, 12.042], [9.688, 0.242, 12.654], [5.746, 3.326, 8.565], [8.678, 0.819, 8.974], [5.215, 7.305, 9.751], [5.972, 8.356, 8.766], [3.092, 10.142, 5.154], [4.138, 3.494, 8.414], [4.936, 6.775, 15.639], [0.247, 8.318, 20.645], [0.296, 10.069, 22.6], [7.183, 10.353, 19.108], [1.662, 10.068, 21.125], [9.332, 4.335, 16.695], [4.246, 3.082, 18.176], [6.911, 3.061, 21.143], [9.623, 8.34, 18.426], [5.5, 1.316, 20.655], [6.459, 7.11, 17.163], [4.518, 0.584, 17.304], [9.502, 4.812, 22.235], [1.655, 8.137, 12.507], [8.355, 10.065, 22.665], [8.47, 4.706, 18.386], [7.095, 6.278, 18.992], [8.022, 4.811, 20.856], [2.928, 8.266, 16.801], [6.911, 6.562, 21.143], [3.098, 10.066, 22.659], [8.356, 6.565, 22.665], [1.662, 3.067, 21.122], [1.757, 1.42, 17.02], [3.123, 6.0, 16.081], [9.664, 2.961, 18.671], [3.906, 8.275, 13.497], [6.914, 10.063, 21.138], [2.451, 9.942, 18.93], [1.773, 6.825, 18.967], [5.541, 3.061, 22.615], [5.495, 4.81, 20.657], [1.661, 6.568, 21.124], [2.777, 8.318, 20.841], [1.748, 2.984, 18.995], [8.025, 8.313, 20.851], [9.501, 8.314, 22.235], [5.373, 4.507, 18.572], [5.314, 8.602, 17.946], [5.496, 8.306, 20.656], [8.355, 3.061, 22.668], [9.503, 1.314, 22.234], [5.542, 6.559, 22.616], [0.626, 3.179, 17.268], [0.245, 4.816, 20.643], [3.096, 1.476, 18.477], [10.026, 6.193, 18.527], [0.252, 8.178, 16.9], [0.298, 3.067, 22.6], [7.798, 8.632, 14.472], [4.265, 6.156, 18.055], [4.244, 4.815, 22.237], [5.54, 10.063, 22.606], [3.517, 8.141, 18.671], [7.062, 3.288, 19.058], [2.779, 1.315, 20.839], [6.634, 4.937, 16.978], [4.244, 8.314, 22.237], [7.937, 8.447, 17.481], [1.388, 5.243, 17.222], [8.711, 1.195, 18.788], [2.775, 4.82, 20.841], [0.297, 6.565, 22.601], [10.482, 0.596, 14.454], [0.25, 1.321, 20.643], [4.245, 1.314, 22.235], [10.023, 10.294, 18.432], [7.721, 1.384, 17.031], [8.028, 1.313, 20.848], [6.303, 10.39, 17.296], [3.098, 3.066, 22.652], [3.098, 6.568, 22.656], [0.885, 6.087, 18.21], [4.334, 8.749, 15.486], [2.562, 7.801, 13.454], [9.136, 9.904, 15.179], [2.135, 7.045, 14.514], [6.196, 9.393, 15.546], [6.296, 5.412, 14.874], [2.926, 1.833, 12.556], [3.367, 4.414, 15.063], [9.082, 2.71, 12.64], [8.324, 2.88, 15.83], [1.472, 9.84, 16.995], [10.204, 2.192, 15.596], [9.102, 5.239, 13.15], [3.41, 3.481, 13.337], [0.396, 8.09, 14.932], [7.513, 6.919, 15.358]]}, "run_times": ["melt and quench of 2 cells with the learned potential PET-MAD, 64 runs (161 atoms): 2,740 to 5,607 s each on 4 vCPUs (AMD EPYC, Intel Xeon).", "r²SCAN relaxation, 128 runs (161 atoms): 110 to 922 s each on 16 vCPUs (AMD EPYC, Intel Xeon).", "HSE06 single point, 4 runs (161 atoms): 529 to 701 s each on 16 vCPUs (AMD EPYC, Intel Xeon)."]}